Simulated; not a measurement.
{"formula": "HfFe4Sn", "space_group": "F-43m", "property": "electric field gradients and quadrupole couplings", "method": {"name": "r²SCAN", "program": "dft", "known_error": "In our tests on 74 crystals, none a known magnet or with a U, 83 quadrupole couplings lay typically 10% from the measured ones, but small ones can be far off, and in four salts with nearly degenerate d orbitals Fe's Mössbauer splittings were mostly 1.6 to 3 times too large."}, "notes": ["The gradients are for atoms at rest. Vzz is the tensor's principal value of largest size.", "Spin–orbit coupling is left out, which can move the gradients at and beside Hf and Sn. In our tests it moved some heavy elements' by next to nothing, and Bi's in Bi₂Se₃ by over half.", "The gradients are those of the magnetic state, whose order, uneven filling of the orbitals or slight distortion can give a site a gradient or an asymmetry that the structure's symmetry forbids. Where it makes a site's atoms differ, the largest is given.", "The remaining notes are on the crystal's structure and ground state.", "r²SCAN puts the magnetic metals Cr, Fe and Co too low in energy beside many of their compounds, so one that has been made can seem unstable, most of all where that element is among its competing phases. r²SCAN puts grey tin, the reference for Sn, about 0.1 eV per atom too far below white tin, the metal (against the real difference in Mehl et al., arXiv:2010.07168). So a metal's formation energy can be about 0.1 eV too high for each Sn atom, as our fit to measured intermetallics also finds, with a wide scatter. That changes its energy above the hull only where elemental Sn is a competing phase.", "r²SCAN can give a metal moments that are too large, or that the real one lacks, and can choose the wrong order."], "structure": {"cell": {"a": 7.066}, "sites": [["Hf", "4a", 0, 0, 0], ["Fe", "16e", 0.6266, 0.6266, 0.6266], ["Sn", "4c", 0.25, 0.25, 0.25]], "relaxed_in": "r²SCAN", "starting_structure": "a calculated one from the Open Quantum Materials Database"}, "values": {"sites": {"Hf": {"Vzz_1e21_V_per_m2": 0.0}, "Fe": {"Vzz_1e21_V_per_m2": -9.2, "asymmetry": 0.0, "Vzz_axis": "along ⟨111⟩"}, "Sn": {"Vzz_1e21_V_per_m2": 0.0}}}, "ground_state": {"method": "r²SCAN", "program": "dft", "energy_above_hull_meV_per_atom": 14, "magnetic_order": "ferrimagnetic"}, "notes_on_the_results": {"notes": ["Among the atoms of Fe, Vzz lies along 4 different directions.", "By Löwdin's projections, Fe's d orbitals hold 6.75 electrons, and dxy + dx²−y² − (dxz + dyz)/2 − dz² is −0.14, with z along the axis of Vzz. These counts move charge from anions to cations, so they compare only between sites with like neighbours, and to about 0.03 electron. A positive imbalance makes Vzz more positive, but uneven p orbitals, which aren't counted, often outweigh it."]}, "run_times": {"this_property": ["r²SCAN single point with electric field gradients (6 atoms, 17×17×17 k-mesh, spin-polarised): 45 s on 16 vCPUs (AMD EPYC).", "r²SCAN single point with electric field gradients (6 atoms, 13×13×13 k-mesh, spin-polarised): 81 s on 4 vCPUs (AMD EPYC).", "r²SCAN single point (6 atoms, 1,024 k-points, spin-polarised): 46 s on 4 vCPUs (AMD EPYC).", "Together these used 20 vCPU-minutes."]}}